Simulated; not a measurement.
{"formula": "Sr2CaInN", "space_group": "P4/mmm", "property": "electric field gradients and quadrupole couplings", "method": {"name": "r²SCAN+rVV10", "program": "dft", "known_error": "In our tests on 74 crystals, none a known magnet or with a U, 83 quadrupole couplings lay typically 10% from the measured ones, but small ones can be far off, and in four salts with nearly degenerate d orbitals Fe's Mössbauer splittings were mostly 1.6 to 3 times too large."}, "notes": ["The gradients are for atoms at rest. Vzz is the tensor's principal value of largest size. A coupling is the size of eQVzz/h, for the isotope's tabulated quadrupole moment Q (Stone, IAEA, INDC(NDS)-0833, 2021).", "Spin–orbit coupling is left out, which can move the gradients at and beside In. In our tests it moved some heavy elements' by next to nothing, and Bi's in Bi₂Se₃ by over half.", "The gradients are those of the magnetic state, whose order, uneven filling of the orbitals or slight distortion can give a site a gradient or an asymmetry that the structure's symmetry forbids. Where it makes a site's atoms differ, the largest is given. An NQR line leaves out the hyperfine field of that order, which would split it.", "The remaining notes are on the crystal's structure and ground state.", "r²SCAN+rVV10 can give a metal moments that are too large, or that the real one lacks, and can choose the wrong order."], "caution": "Some of these results are doubtful; see the notes after them.", "values": {"sites": {"Sr": {"Vzz_1e21_V_per_m2": -16.3, "asymmetry": 0.15, "isotope": "87Sr", "quadrupole_coupling_size_MHz": 120, "highest_NQR_line_MHz": 19.9}, "Ca": {"Vzz_1e21_V_per_m2": -10.4, "asymmetry": 0.0, "isotope": "43Ca", "quadrupole_coupling_size_MHz": 10.3, "highest_NQR_line_MHz": 2.21}, "In": {"Vzz_1e21_V_per_m2": 11.9, "asymmetry": 0.0, "Vzz_axis": "along c", "isotope": "115In", "quadrupole_coupling_size_MHz": 222, "highest_NQR_line_MHz": 37.0}, "N": {"Vzz_1e21_V_per_m2": -0.66, "asymmetry": 0.0, "isotope": "14N", "quadrupole_coupling_size_MHz": 0.328, "highest_NQR_line_MHz": 0.246}}}, "structure": {"cell": {"a": 5.301, "c": 4.85}, "sites": [["Sr", "2e", 0, 0.5, 0.5], ["Ca", "1a", 0, 0, 0], ["In", "1c", 0.5, 0.5, 0], ["N", "1b", 0, 0, 0.5]], "relaxed_in": "r²SCAN+rVV10", "starting_structure": "a calculated one from the Alexandria database"}, "ground_state": {"method": "r²SCAN+rVV10", "program": "dft", "energy_above_hull_meV_per_atom": 61, "magnetic_order": "antiferromagnetic"}, "notes_on_the_results": {"notes": ["By Löwdin's projections, In's p orbital along the axis of Vzz holds 0.66 electrons, and the two across it 0.88 each on average. These counts move charge from anions to cations, so they compare only between sites with like neighbours, and to about 0.03 electron. In our tests such counts followed large changes of a gradient, but not always those of about 10%.", "At Sr, Ca and N, a coarser mesh of k-points may change the gradient by up to a quarter, or by 0.04 × 10²¹ V/m² where it is small."]}, "run_times": {"this_property": ["r²SCAN+rVV10 single point with electric field gradients, 2 runs (10 atoms, spin-polarised): 36 s (720 k-points) and 40 s (1,452 k-points) on 16 vCPUs (AMD EPYC).", "r²SCAN+rVV10 single point (10 atoms, 384 k-points, spin-polarised): 27 s on 16 vCPUs (AMD EPYC).", "Together these used 27 vCPU-minutes."]}}